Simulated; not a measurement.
{"formula": "GdCo2B2", "space_group": "I4/mmm", "property": "plasma frequency and Fermi velocity", "method": {"name": "r²SCAN", "program": "The DFT code and BoltzTraP2 26.3.1", "known_error": "In our tests on 28 metals, its plasma frequencies missed the measured ones by 13% in the median and were mostly too high, most of all in the magnets Fe and FeSn, at 1.7 and 2.6 times the measured."}, "notes": ["BoltzTraP2 interpolated the bands from 338 irreducible k-points. The sums over the Fermi surface are at 300 K, without spin–orbit coupling. The plasma frequency is Drude's, unscreened. All electrons are taken to have one mean free path λ, which isn't calculated. Correlations that make electrons heavier are left out.", "These are the figures of the magnetic order that is given, and can change much with that order.", "The remaining notes are on the crystal's structure and ground state.", "r²SCAN can choose the wrong magnetic order in a metal."], "caution": "The crystal's structure or ground state is in some doubt; see the notes after the results.", "structure": {"cell": {"a": 3.54, "c": 9.572}, "sites": [["Gd", "2a", 0, 0, 0], ["Co", "4d", 0, 0.5, 0.25], ["B", "4e", 0, 0, 0.3421]], "relaxed_in": "r²SCAN", "starting_structure": "a calculated one from the Materials Project"}, "values": {"plasma_frequency_eV": 4.24, "rms_fermi_velocity_1e5_m_per_s": 5.0, "resistivity_times_mean_free_path_1e-16_ohm_m2": 14.0, "lowest_plasma_frequency_eV": 3.74, "highest_plasma_frequency_eV": 5.1, "resistivity_times_mean_free_path_along_best_axis_1e-16_ohm_m2": 9.37, "resistivity_times_mean_free_path_along_worst_axis_1e-16_ohm_m2": 18.6, "spin_polarisation_of_current_percent": 12}, "ground_state": {"method": "r²SCAN", "program": "dft", "energy_above_hull_meV_per_atom": 0, "magnetic_order": "ferromagnetic", "kind_of_order_is_decided_in_this_method": false}, "notes_on_the_results": {"notes": ["The plasma frequency is 3.74 eV in the ab plane and 5.10 along c, with a root mean square of 4.24.", "The resistivity times λ is 18.6 × 10⁻¹⁶ Ω m² in the ab plane and 9.37 along c, with a harmonic mean of 14.0.", "The mean plasma frequency is 3.17 eV for the majority spin and 2.82 eV for the minority spin, which add in squares. In these sums the two spins have 0.18 and 0.15 states per eV and atom, with root-mean-square velocities of 5.09 and 4.88 × 10⁵ m/s. With one relaxation time, the current's spin polarisation is 12%, in favour of the majority spin.", "The remaining notes are on the crystal's structure and ground state.", "Learned potentials relaxed some other structures of this formula and put them higher, and DFT didn't calculate them, so one may still be lower.", "The magnetic order is undecided, since the lowest states are too close to rank with confidence."]}, "run_times": {"this_property": ["r²SCAN single point with band energies (5 atoms, 2,304 k-points, bands at 117 k-points, spin-polarised): 14 s on 4 vCPUs (AMD EPYC).", "r²SCAN single point with band energies, 2 runs (5 atoms, 2,304 k-points, spin-polarised): 7 s (bands at 338 k-points) and 12 s (bands at 320 k-points) on 16 vCPUs (AMD EPYC).", "BoltzTraP2, band interpolation and Boltzmann transport, 2 runs (5 atoms, 9 bands): 9 s (117 irreducible k-points) and 9 s (338 irreducible k-points) on 4 vCPUs (Intel Xeon).", "Together these used 7.2 vCPU-minutes."]}}